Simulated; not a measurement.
{"material": "amorphous Nb₅₄Ti₄₆ oxide", "family": "optical oxide films and glasses", "design": {"base": "Ti", "second": "Nb", "second_percent": 54, "third": null, "third_percent": 0, "fourth": null, "fourth_percent": 0}, "nominal_atomic_percent": {"Nb": 16.51, "O": 69.42, "Ti": 14.07}, "method": "One cell of this glass, which learned potentials quenched from the melt and DFT then relaxed. One cell's values scatter about the glass's. Springs kept the hot anions from pairing. So fast a quench leaves more disorder than a real glass has, and the composition may really crystallise or unmix. VASP then calculated the cells in r²SCAN+rVV10 at one k-point, without spin. A cell counts as relaxed if no force is over 0.15 eV/Å. A learned potential proposes how the ions follow a strain or a field, and directions in which it slides are pinned. That can leave one cell's modulus a fifth too high. The moduli are Voigt's averages, an upper bound. Neighbours are counted within 1.32 times the cation's usual distance to its three nearest anions, and their means are over the cations. The mean bond length averages each kind of bond's median. The formation energy is from the elements' crystals and molecules, whose runs had their own cutoff and k-meshes, with no correction. The electrons' responses are plain r²SCAN's. The spectrum is of independent electrons on a finer mesh, with the empty bands raised by HSE06's shift. Tauc's line is fitted where α is 30,000 to 200,000 per cm, and no gap is given where it ends well below the cells' lowest transitions. The index is at 633 nm, from ε∞ in a finite field, with that spectrum's dispersion.", "check_against_measurements": {"summary": "Against measurements on dense films and bulk glasses of oxides and oxynitrides, this method's mean error, and its root-mean-square error in a change, were: density 1% low and 5% (45 cases); Young's modulus 18% low and 21% (29 cases); index 1% high and 3% (34 cases); dielectric constant κ 3% low and 37% (76 cases); Tauc gap 13% low and 23% (31 cases, and 1 with no value). Over amorphous materials of all sorts, they were 1% high and 2% for 50 bond lengths, and 1% high and 13% for 53 coordination numbers. No formation energy or thermal conductivity was compared.", "properties": {"density": {"bar": "met", "least_change_taken_as_resolved": "12%"}, "Young's modulus": {"bar": "missed, with an error in a change of 21% (23% among films), against a bar of 11% and 64% for predicting no change", "least_change_taken_as_resolved": "26%"}, "refractive index": {"bar": "missed, with an error in a change of 4.1% among films, against a bar of 3.5% and 19% for predicting no change", "least_change_taken_as_resolved": "7%"}, "dielectric constant κ": {"bar": "missed, with an error in a change of 37% (45% among films), against a bar of 15% and 90% for predicting no change", "least_change_taken_as_resolved": "57%"}, "Tauc gap": {"bar": "missed, with an error in a change of 23%, against a bar of 9% and 39% for predicting no change", "least_change_taken_as_resolved": "26%"}, "mean bond length": {"bar": "missed, with an error in a change of 2.7% among films, against a bar of 2% and 22% for predicting no change", "least_change_taken_as_resolved": "4%"}, "mean coordination number": {"bar": "missed, with an error in a change of 13% (15% among films), against a bar of 10% and 69% for predicting no change", "least_change_taken_as_resolved": "17%"}}}, "atoms_in_the_cell": {"Nb": 18, "O": 71, "Ti": 13}, "density_g_per_cm3": 4.039, "youngs_modulus_gpa": 77.708, "mean_coordination": 5.452, "mean_bond_length_angstrom": 1.946, "formation_energy_ev_per_atom": -3.02, "bulk_modulus_gpa": 54.947, "shear_modulus_gpa": 30.732, "failures": [], "structure_from_the_learned_potential": {"cubic_cell_side_angstrom": 11.175, "positions_angstrom": {"Nb": [[10.133, 6.221, 1.83], [8.59, 5.708, 9.533], [10.317, 5.135, 5.11], [10.621, 0.28, 10.7], [7.546, 6.765, 4.315], [0.94, 0.208, 7.158], [2.332, 1.456, 9.678], [8.595, 0.227, 6.457], [7.898, 9.829, 9.357], [2.651, 9.091, 4.651], [5.923, 9.632, 6.186], [7.345, 2.681, 1.958], [10.846, 8.003, 9.913], [1.527, 2.388, 4.293], [5.112, 3.145, 8.03], [5.85, 6.405, 8.296], [2.544, 7.194, 9.45], [1.798, 4.26, 0.783]], "O": [[3.925, 0.621, 10.283], [8.584, 0.432, 8.82], [3.496, 2.288, 4.185], [8.765, 10.416, 11.11], [8.494, 3.865, 9.339], [6.919, 5.166, 5.064], [2.729, 6.204, 7.79], [8.826, 8.154, 9.471], [3.884, 3.545, 0.649], [2.358, 9.391, 0.963], [8.112, 1.96, 6.724], [1.973, 3.201, 2.335], [8.492, 7.272, 2.516], [10.818, 9.888, 9.616], [5.093, 5.047, 7.225], [6.986, 10.96, 5.424], [6.113, 6.752, 2.939], [5.129, 6.052, 0.98], [10.163, 8.116, 0.666], [7.26, 2.101, 0.082], [9.767, 1.872, 10.61], [6.847, 6.372, 10.193], [8.757, 10.145, 2.779], [4.486, 9.526, 4.957], [3.967, 5.899, 4.797], [1.099, 1.699, 6.084], [1.304, 7.436, 10.99], [7.749, 9.746, 7.407], [2.658, 5.929, 1.789], [7.706, 6.075, 7.876], [6.345, 1.98, 8.67], [0.401, 7.12, 2.625], [4.484, 6.675, 9.647], [3.435, 7.877, 3.036], [10.415, 10.706, 7.002], [1.91, 10.281, 5.897], [5.574, 2.951, 6.068], [0.082, 4.965, 0.865], [9.685, 5.061, 3.184], [10.863, 10.918, 1.409], [6.902, 8.174, 5.201], [9.322, 6.763, 5.081], [2.68, 4.0, 5.734], [9.082, 1.784, 2.223], [2.067, 7.584, 5.424], [1.568, 2.996, 10.598], [3.381, 8.888, 9.484], [0.548, 5.614, 6.212], [5.582, 7.982, 7.435], [1.497, 9.511, 3.207], [7.204, 4.441, 1.718], [0.323, 3.738, 4.307], [1.38, 0.477, 11.128], [7.098, 8.38, 0.783], [4.567, 4.234, 3.121], [10.4, 6.182, 9.365], [5.658, 1.872, 2.22], [4.992, 10.644, 7.457], [7.494, 2.717, 3.99], [0.51, 1.153, 8.875], [8.761, 5.913, 0.374], [1.009, 7.95, 8.56], [2.561, 11.149, 8.316], [5.51, 4.262, 9.546], [2.646, 5.353, 10.427], [3.12, 0.779, 1.996], [3.391, 2.632, 8.442], [9.186, 4.097, 6.031], [9.5, 0.526, 4.83], [6.118, 9.903, 9.719], [0.689, 0.979, 3.393]], "Ti": [[4.298, 10.389, 9.145], [4.294, 6.143, 2.873], [2.369, 5.852, 6.114], [1.962, 7.821, 1.862], [3.94, 2.413, 2.249], [9.882, 0.431, 3.029], [4.337, 4.012, 4.956], [4.456, 5.035, 10.815], [8.059, 2.113, 9.697], [8.681, 9.098, 1.342], [6.99, 6.581, 1.073], [7.459, 3.364, 5.555], [1.699, 10.87, 1.742]]}}, "structure_relaxed_by_dft": {"cubic_cell_side_angstrom": 11.214, "positions_angstrom": {"Nb": [[10.207, 6.287, 1.841], [8.631, 5.724, 9.59], [10.363, 5.122, 5.259], [10.689, 0.276, 10.672], [7.597, 6.807, 4.354], [1.01, 0.051, 7.17], [2.367, 1.423, 9.72], [8.608, 0.25, 6.449], [7.95, 9.857, 9.357], [2.585, 8.984, 4.73], [5.939, 9.659, 6.225], [7.367, 2.732, 1.972], [10.88, 8.017, 9.918], [1.53, 2.378, 4.245], [5.111, 3.205, 8.089], [5.897, 6.457, 8.387], [2.574, 7.235, 9.416], [1.778, 4.265, 0.717]], "O": [[3.983, 0.615, 10.34], [8.588, 0.452, 8.849], [3.521, 2.342, 4.159], [8.794, 10.463, 11.115], [8.552, 3.879, 9.393], [6.948, 5.21, 5.076], [2.873, 6.478, 7.659], [8.845, 8.158, 9.492], [3.834, 3.572, 0.623], [2.273, 9.445, 1.126], [8.091, 1.973, 6.729], [1.912, 3.352, 2.387], [8.557, 7.243, 2.558], [10.788, 9.901, 9.585], [5.119, 5.101, 7.34], [6.97, 10.994, 5.429], [6.137, 6.805, 2.972], [5.21, 6.037, 0.999], [10.191, 8.151, 0.634], [7.306, 2.173, 0.095], [9.821, 1.857, 10.649], [6.891, 6.378, 10.259], [8.806, 10.169, 2.764], [4.408, 9.405, 5.127], [3.963, 5.912, 4.795], [1.381, 1.387, 5.957], [1.338, 7.488, 10.973], [7.805, 9.807, 7.407], [2.769, 5.934, 1.628], [7.734, 6.069, 7.936], [6.376, 2.066, 8.707], [0.465, 7.291, 2.54], [4.499, 6.731, 9.732], [3.374, 7.868, 3.028], [10.433, 10.845, 6.978], [1.845, 9.814, 6.298], [5.558, 3.029, 6.106], [0.108, 5.078, 0.804], [9.994, 5.142, 3.255], [10.891, 10.959, 1.38], [6.95, 8.219, 5.239], [9.348, 6.746, 5.146], [2.668, 4.019, 5.735], [9.074, 1.817, 2.209], [1.788, 7.363, 5.106], [1.519, 2.957, 10.65], [3.382, 8.935, 9.551], [0.533, 5.528, 6.414], [5.679, 8.048, 7.531], [1.661, 9.951, 3.502], [7.306, 4.515, 1.794], [0.232, 3.583, 4.571], [1.402, 0.435, 11.145], [7.163, 8.373, 0.804], [4.576, 4.292, 3.094], [10.439, 6.197, 9.399], [5.664, 1.937, 2.196], [5.068, 10.706, 7.519], [7.48, 2.761, 4.005], [0.556, 1.069, 8.897], [8.835, 5.942, 0.394], [0.985, 7.962, 8.563], [2.656, 11.204, 8.37], [5.498, 4.291, 9.654], [2.611, 5.356, 10.33], [3.042, 0.929, 1.956], [3.4, 2.664, 8.53], [9.136, 4.147, 6.132], [9.471, 0.558, 4.794], [6.178, 9.92, 9.762], [0.598, 1.069, 3.288]], "Ti": [[4.351, 10.426, 9.201], [4.346, 6.204, 2.872], [2.337, 5.879, 6.079], [2.008, 7.723, 1.701], [3.953, 2.496, 2.222], [9.88, 0.454, 3.004], [4.315, 4.019, 4.932], [4.429, 5.101, 10.858], [8.096, 2.13, 9.739], [8.727, 9.16, 1.289], [7.053, 6.567, 1.108], [7.438, 3.394, 5.584], [1.646, 10.989, 1.81]]}}, "run_times": ["melt and quench on the learned potential PET-MAD-S 1.6 (with VASP's single points, to correct its pressure), 6 runs (98 to 102 atoms): 5,476 to 7,797 s each on 4 vCPUs (AMD EPYC, Intel Xeon).", "r²SCAN+rVV10 relaxation in VASP, 6 runs (98 to 102 atoms): 540 to 2,564 s each on 16 vCPUs (AMD EPYC, Intel Xeon).", "r²SCAN response to a field in VASP, 4 runs (98 atoms): 2,027 to 3,340 s each on 16 vCPUs (AMD EPYC).", "r²SCAN+rVV10 force constants in VASP, 4 runs (98 atoms): 759 to 952 s each on 16 vCPUs (AMD EPYC).", "r²SCAN+rVV10 elastic constants in VASP, 6 runs (98 to 102 atoms): 1,088 to 1,974 s each on 16 vCPUs (AMD EPYC).", "HSE06 levels in VASP, 4 runs (98 atoms): 229 to 418 s each on 16 vCPUs (AMD EPYC, Intel Xeon).", "r²SCAN optical spectrum in VASP, 4 runs (98 atoms): 563 to 1,030 s each on 16 vCPUs (AMD EPYC, Intel Xeon)."]}